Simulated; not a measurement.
{"formula": "CsYZnTe3", "space_group": "Cmcm", "property": "lattice thermal conductivity", "of": {"temperature_K": 600}, "method": {"name": "the phonons' Boltzmann equation with three-phonon, four-phonon and isotope scattering, and wave-like tunnelling between branches, on forces from r²SCAN+rVV10", "program": "The DFT code, phono3py 4.13 and FourPhonon 1.3, with our own scripts for the force constants", "known_error": "In our tests near 300 K, some in PBEsol, crystals that were too anharmonic for this method or had imaginary modes came out at 0.3 to 4 times the measured value."}, "notes": ["An element's sites are numbered in the order in which the structure lists them.", "Wavevectors q are in the reciprocal axes of the conventional cell. After ≡ comes the shortest equivalent one.", "The values leave out spin–orbit coupling.", "The remaining notes are on the crystal's structure and ground state.", "The gap in r²SCAN+rVV10 is typically 20 to 30% too narrow, by our tests.", "With spin–orbit coupling a gap in r²SCAN+rVV10 is usually too narrow, so it needn't be nearer the real one than the gap without."], "caution": "Some of these results are doubtful; see the notes after them.", "values": {"conductivity_W_per_m_K": null}, "structure": {"cell": {"a": 4.385, "b": 16.731, "c": 11.638}, "sites": [["Cs", "4c", 0, 0.2557, 0.25], ["Y", "4a", 0, 0, 0], ["Zn", "4c", 0, 0.5404, 0.25], ["Te", "4c", 0, 0.9419, 0.25], ["Te", "8f", 0, 0.3768, 0.5574]], "relaxed_in": "r²SCAN+rVV10", "starting_structure": "a measured one from the Crystallography Open Database"}, "ground_state": {"method": "r²SCAN+rVV10", "program": "dft", "energy_above_hull_meV_per_atom": 0, "magnetic_order": "none"}, "notes_on_the_results": {"notes": ["The conductivity isn't settled, since in displacements as large as thermal motion's at 600 K the cubic forces are 31.0% of the harmonic ones, and we trust force constants of the lattice at rest only up to 30%. Its phonons' widths are on average 5.2% of their frequencies. The fitted force constants give no imaginary phonon.", "The solution itself came to 0.63 W/(m K), as a mean over directions. That and the figures below may be far off, and count as no values. In our tests, crystals that were too anharmonic mostly came out at 0.4 to 0.9 times their measured conductivities, but CuI at 4 times. The force constants were fitted to the forces in 118 randomly displaced supercells, with Born charges found by perturbation theory with r²SCAN.", "By direction, the solution came to 0.94 W/(m K) along a, 0.30 along b and 0.65 along c.", "The heat capacity is 1.16 MJ/(m³ K). In displacements as large as classical thermal motion's, the cubic forces are 31% of the harmonic ones. The strongest bonds set that figure, which says little of a loosely held atom. Over all the modes, most of which carry little heat, the phonons' widths are on average 5.2% of their frequencies. Four-phonon collisions make 21% of the scattering of those that carry the heat.", "Half of the heat is carried by phonons below 36 cm⁻¹, and nine tenths below 111, in a spectrum that reaches 204. Half is carried by free paths of over 5.2 nm, in modes that hold 3.1% of the heat capacity. Half is carried by phonons that are faster than 1.4 km/s, and half by those that live longer than 4.2 ps. These medians follow whichever modes still carry the heat, so more scattering can raise them. Those figures are of the mean over directions. In the worst one, half of the heat is carried by modes that hold 0.66% of the heat capacity, and the carriers' velocities have a median component that way of 0.79 km/s, and their lifetimes a median of 6.0 ps. In the best, those are 1.7%, 1.2 km/s and 4.3 ps.", "By frequency, in steps of 20 cm⁻¹ from zero, the shares of the heat are 24, 33, 16, 10, 6, 1, 2, 3 and 4%, with 1% above 180. By branch, counted from the lowest at each wavevector, the first 6 carry 15, 17, 19, 7, 6 and 2%, and the other 30 together 34%.", "These are the 8 modes with the largest shares of the heat on this mesh of 750 wavevectors, each with its number of equivalent wavevectors, its frequency, speed and lifetime, and their joint share: branch 3 at q = (1/15, 0, 0), ×2, 16 cm⁻¹, 3.1 km/s, 40 ps, 3.8%; branch 2 at q = (1/15, 0, 1/5), ×4, 16 cm⁻¹, 2.0 km/s, 27 ps, 1.8%; branch 3 at q = (1/15, 1/5, 0), ×4, 19 cm⁻¹, 3.0 km/s, 9.8 ps, 1.4%; branch 3 at q = (0, 1/5, 0), ×2, 9 cm⁻¹, 2.3 km/s, 36 ps, 1.3%; branch 2 at q = (1/15, 1/5, 1/5), ×8, 17 cm⁻¹, 1.9 km/s, 12 ps, 1.3%; branch 2 at q = (0, 0, 1/5), ×2, 10 cm⁻¹, 1.8 km/s, 32 ps, 1.2%; branch 2 at q = (1/15, 0, 0), ×2, 9 cm⁻¹, 1.8 km/s, 35 ps, 1.1%; branch 4 at q = (2/15, 1/5, 1/5), ×8, 37 cm⁻¹, 2.5 km/s, 6.9 ps, 1.1%. The modes nearest Γ also stand for the longer waves that the mesh misses, so their shares, and those of the lowest frequencies, depend on the mesh. The four-phonon rates are sampled at random, so the lifetime and share of a mode that is scattered mostly that way can be far off.", "It would be 24% higher without four-phonon scattering, the same with one isotope of each element, and 1% lower by relaxation times, which treat every collision as resisting the flow. Tunnelling between modes gives 19% of it, or 0.12 W/(m K), which is left out of the shares of the heat above. Our own correction for the longest sound waves, which phono3py's mesh samples poorly, gives 7% of the conductivity. In grains of 100 nm, whose walls scatter every phonon, it is 0.57 W/(m K), or 90% as much. That includes 0.12 W/(m K) of tunnelling, which was calculated again with the walls' scattering added to the modes' widths. Of the heat in those grains, tunnelling aside, half is carried below 39 cm⁻¹ and nine tenths below 132, and the lowest three branches carry 46%. With tunnelling, the conductivity within such a grain is 0.83 W/(m K) along a, 0.27 along b and 0.61 along c. Tunnelling isn't calculated again for the mean values without four-phonon scattering and with one isotope of each element, but is held at 0.12 W/(m K).", "By the fitted force constants, the lowest optical mode at Γ is 30 cm⁻¹, with 47% of its kinetic energy on Te (31% on Te2 and 16% on Te1), 33% on Cs and 18% on Y; and the lowest mode of the waves that double the cell, at the zone-boundary point q = (1, 0, 0) ≡ (0, 1, 0), is 17 cm⁻¹, moving the atoms mostly along c, with 64% of its kinetic energy on Te (36% on Te2 and 28% on Te1), 19% on Y and 10% on Zn. Under 40 cm⁻¹ the fit can be off by tens of cm⁻¹, and can hide a weak instability. A mode can be low because its atoms are heavy, so these shares needn't show which atom is held most loosely.", "At 600 K its phonons are strongly damped. Heat then also shifts their frequencies, which is left out, and can change the value by a third or more.", "A separate calculation of its harmonic spectrum, by frozen waves, found no imaginary mode at its own wavevectors."]}, "run_times": {"this_property": ["Drawing of randomly displaced supercells: 1 s on 4 vCPUs (AMD EPYC).", "r²SCAN+rVV10 single point, 122 runs: from 9 s (36 atoms, 2×2×2 k-mesh) to 47 s (60 atoms, 12 k-points) on 16 vCPUs, summing to 37 min.", "r²SCAN DFPT permittivity and Born charges with their ground state (12 atoms, 48 k-points, 216-point k-mesh for the density and further k-points of its own for the field's response): 3.4 min on 4 vCPUs (AMD EPYC 9R45).", "phono3py and FourPhonon, phonon Boltzmann transport with three-phonon scattering and randomly sampled four-phonon processes, after a fit of force constants to given forces (12 atoms, 750 three-phonon q-points): 6.2 min on 16 vCPUs (Intel Xeon).", "Together these used 12 vCPU-hours."]}}